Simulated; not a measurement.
{"series": "TiHI3*, on the clean faces of conductors", "what_changes": "the face", "about": "These values are gathered from the members' own records, and the series may have further members that aren't given here. A pair of members is compared in the methods that have both. The methods disagree on it if two put it in opposite orders, each by more than any stated margin, and it's otherwise too close to tell if one is within that margin. Signs are counted likewise. A percentage is null where the mean size is within the margin. Agreement between methods doesn't show that they're right.", "quantities": [{"quantity": "the energy of Ti(solid) + 3 HI(g) → TiHI3* + H2(g), in eV", "methods_and_checks": ["Plane-wave PAW DFT. rev-vdW-DF2 made the structures and vibrations, from starts that learned potentials proposed, and r²SCAN+rVV10, optB88-vdW and RPBE are single points on those structures. optB88-vdW is close kin to rev-vdW-DF2, so their agreement shows little, and RPBE has no dispersion, so it binds large fragments too weakly. A star marks what is adsorbed. Each fragment is alone in its cell on a clean face, where a film that grows is crowded and rough. Energies are electronic, with no zero-point energy unless they say so. Against 9 binding energies of H, O and small molecules on Ru, Rh and Ir, derived from measurements, the mean absolute error was 0.33 eV (29% of the mean size) in rev-vdW-DF2, 0.49 (43%) in r²SCAN+rVV10, 0.33 (29%) in optB88-vdW and 0.29 (25%) in RPBE. In rev-vdW-DF2, all of them were too strong. RPBE's error is mostly that of NH₃ and two alkanes, which it binds too weakly or not at all. In rev-vdW-DF2, 7 differences between them of over 0.2 eV (0.61 on average) were 25% off, and 100% had the right sign. So rev-vdW-DF2 missed our pass mark (0.2 eV and 25%, with differences under 50% off and 85% right in sign). Trends between faces are barely tested. No measured case had a halogen, a precursor or a large ligand, or was on Mo or a compound. In all 26 whole reactions that were checked against tabulated enthalpies (of metal halides, carbonyls and RuO₄), all four methods put the way from the gaseous precursor to the film too far uphill, by a mean 1.6 to 1.9 eV a molecule (47% to 57% of the mean size). Their spread doesn't show this error, and how it's shared among the steps is unknown."], "members": [{"member": "Al₃Ti(110)", "rev-vdW-DF2": -5.86, "r²SCAN+rVV10": -6.22, "optB88-vdW": -6.04, "RPBE": -4.66}, {"member": "γ-TiAl(110)", "rev-vdW-DF2": -5.96, "r²SCAN+rVV10": -6.37, "optB88-vdW": -6.16, "RPBE": -4.84}], "agreement": {"margin": 0.05, "all methods but RPBE": {"on_each_member's_sign": {"agree": 2, "disagree": 0}, "on_each_pair's_order": {"agree": 1, "disagree": 0}}, "all methods": {"on_each_member's_sign": {"agree": 2, "disagree": 0}, "on_each_pair's_order": {"agree": 1, "disagree": 0}}, "r²SCAN+rVV10 against rev-vdW-DF2": {"on_each_member's_sign": {"agree": 2, "disagree": 0}, "on_each_pair's_order": {"agree": 1, "disagree": 0}, "mean_difference": -0.385, "mean_absolute_difference_as_percent_of_the_mean_size": 6.5, "mean_absolute_difference_in_changes_between_members_as_percent_of_their_mean_size": 50.0}, "optB88-vdW against rev-vdW-DF2": {"on_each_member's_sign": {"agree": 2, "disagree": 0}, "on_each_pair's_order": {"agree": 1, "disagree": 0}, "mean_difference": -0.19, "mean_absolute_difference_as_percent_of_the_mean_size": 3.2, "mean_absolute_difference_in_changes_between_members_as_percent_of_their_mean_size": 20.0}, "RPBE against rev-vdW-DF2": {"on_each_member's_sign": {"agree": 2, "disagree": 0}, "on_each_pair's_order": {"agree": 1, "disagree": 0}, "mean_difference": 1.16, "mean_absolute_difference_as_percent_of_the_mean_size": 19.6, "mean_absolute_difference_in_changes_between_members_as_percent_of_their_mean_size": 80.0}}}]}